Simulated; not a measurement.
{"property": "capture of carriers at a defect's level", "host": "β-Ga₂O₃", "formula": "Ga2O3", "space_group": "C2/m", "defect": "an interstitial O next to an interstitial O", "symbol": "O_i–O_i", "level": "(-1/-2)", "series": ["Capture at the levels of O_i–O_i in β-Ga₂O₃", "Capture at the (-1/-2) level of O_i in β-Ga₂O₃, alone and with a neighbouring defect"], "method": "Every value is calculated by DFT, and not measured, in our plane-wave PAW DFT code. Each is under its method's name: the screened hybrid HSE06; DD-r²SCAN, which is r²SCAN with a share of 1/ε∞ = 0.265 of unscreened exact exchange; the middle-range hybrid HISS; or plain r²SCAN, whose gap is too narrow. The cell has 170 sites, on r²SCAN's lattice, with one mean-value k-point and smooth cutoffs centred on 510 eV (HSE06 and HISS) and 540 eV (DD-r²SCAN and r²SCAN). Each charge's start came from a search of many sites, shapes and spins in r²SCAN and HSE06, on an earlier build. HSE06 relaxed those starts. To find two states that a downhill path joins, one charge's structure is then given the other charge and relaxed. Each method relaxed both states at those spins, and followed each along the line through the minima, with closed shells kept unpolarised. Lower electronic states were searched for at both minima's structures, and not at the other points. The points take a looser SCF tolerance than the default, which moved a test's energy by under 0.2 meV. Where the carrier leaves its orbital on the defect, the difference of the two curves is extended as a straight line. Levels have Kumagai and Oba's correction (Phys. Rev. B 89, 195205), and count from that method's own band edges. The ions beyond the cell are added, as a second vibration that a point charge displaces, to the relaxation energies, Huang–Rhys factors, light, barriers and cross-sections. Cross-sections follow Alkauskas, Yan and Van de Walle (Phys. Rev. B 90, 075202), on each method's anharmonic curves. All take HSE06's electron–phonon coupling with the bands within 26 meV of the edge, uncorrected for the cell's charge, and a point charge's Sommerfeld factor at HSE06's harmonic mean mass. That analysis is by our own code. There is no spin–orbit coupling, dispersion term, vibrational entropy or narrowing of the gap by vibrations.", "lab_check": {"result": "This kind missed most of the marks that were set before it was compared with measurements. Only its levels passed. The figures are HSE06's, mostly for Si, Ge and GaN, and no gate oxide or silicon nitride was checked.", "levels": "Passed in HSE06 and DD-r²SCAN, and missed in the other two. 55 of 57 were found, and missed by 0.13 eV on average (10% of the gap), and by up to 0.67. DD-r²SCAN's missed by 0.13, HISS's by 0.18 and r²SCAN's by 0.28. Differences within a host missed by 0.14 eV, which is 90% of their mean size, though those over 0.2 eV had the right sign in 93% of pairs. The only three in oxides (Ga₂O₃ and ZnO) were all about 0.4 eV too shallow (34 to 71% of their depth). HSE06's gaps of GaN and AlN are 8% too narrow, and the other hybrids' 5 to 16% too wide. Oxides' gaps may be further off.", "relaxation_energies": "Missed. 20 were too large by 0.17 eV on average (53% of the measured mean), as an offset and not a factor, and the other hybrids' were larger still. In GaN about 0.07 eV of that comes from how the measured ones are defined. Changes within a host were good to 28%, and those over 0.1 eV had the right sign in 96% of pairs. Ten phonon energies were 37% too low, largely as they leave out the ions beyond the cell.", "light": "Missed. All 16 energies were too low, by 0.45 eV on average (17%; DD-r²SCAN's missed by 12% and HISS's by 11%) and by up to 1.3 in ZnO, though changes over 0.2 eV within a host all had the right sign. Ten widths in GaN were within 11% on average, but their order was unreliable.", "cross_sections": "Missed badly. 30 of 44 got a value. The 16 that release under three times their relaxation energy were off by a median factor of 10, and by up to 10⁵. The other 14 were off by a median factor of about 6,000, and by up to 10¹⁰ or more, nearly all too low, as were all 7 at attractive centres.", "barriers": "Missed. The cross-sections' own had a value for only 11, which missed by 0.02 eV on average, or as much as their size. Of the 16 classical barriers on the curves, 8 were under 0.1 eV, and the rest were 0.12 to 2.3 eV. So a high barrier or a small cross-section here doesn't show that the real capture is slow."}, "known_error": "A random sample, of 69 levels of 25 defects, was repeated in HSE06 in a cell about twice as large, at one k-point. In gaps over 2 eV the levels moved by 0.3% of the gap on average, the relaxation energies by 1.5% of their mean and the barriers by 5% of theirs. In narrower gaps those were 1.3%, 7% and 27%, the last mostly in a few cases. Cross-sections typically moved under twofold, but at worst by over 10⁵ (in Ge). By the later, fuller set of those repeats, about one in nine distances between the minima, and one in seven Huang–Rhys factors, moved by 10% or more. Searching 26 crossings in all coordinates changed their barriers by about 20% of their mean, and lowered 5 by over 0.1 eV. In a small cell, VASP's HSE06 repeated 172 sums of the two relaxation energies to 0.3% of their mean in the wider gaps, and to 0.5% in the narrower. In one more it ended in another electronic state, and was 55% higher. A barrier that rests on an extended curve is rough. Searching 61 defects again, with three times the random moves, found a lower state at 7 of their 183 stable charges (4%).", "definitions": "Q is the mass-weighted distance along the straight line from the higher charge's minimum (x = 0) to the lower's (x = 1). A charge's relaxation energy is its energy at the other's structure above its own minimum. Its phonon energy is from the cell's curvature along Q about that minimum, and its Huang–Rhys factor counts the phonons in its relaxation. A barrier on the curves is the least classical energy at which the two states meet, with the carrier at its band's edge. Tunnelling or a crossing off the line can make a real activation energy far lower, and a repulsive centre's field adds to it. Marcus's is (released − λ)²/4λ, for the mean relaxation energy λ, where the two are within twofold. A capture is inverted if it releases more than the final charge's relaxation energy. Light's energies are vertical ones, between the level and that band's edge. They're given where they lie in the gap and both charges keep the carrier on the defect, and don't show that it glows. A width is at half height, for a Gaussian. It takes one vibration along the line for all those in the cell, and so is narrower than they would give wherever soft and stiff ones both take part. A cross-section is for direct capture by many phonons alone, into one final structure, and is the coefficient over √(3kT/m), with the density-of-states mass. It leaves out capture through excited or hydrogen-like states, other vibrations, Auger capture and light, so a real one can be far larger. The carrier is taken to be in its band, though many oxides trap holes by themselves. A host's atom between the sites, with an empty site beside it, has sometimes just swung aside by about 1 Å, with its bonds whole. A small v is a vacancy.", "notes_with_values_in_HSE06_unless_they_name_another_method": ["In this host HSE06 traps a hole with no defect, about 0.24 eV from its band's edge. So a defect binds one only by as much as its level is deeper than that."], "band_gap_eV": {"HSE06": 4.21, "DD-r²SCAN": 5.54, "HISS": 5.39, "r²SCAN": 3.02}, "level_above_valence_band_eV": {"HSE06": 2.55, "DD-r²SCAN": 3.26, "HISS": 3.17, "r²SCAN": 1.68}, "distance_between_the_minima_u½Å": {"HSE06": 4.55, "DD-r²SCAN": 4.83, "HISS": 4.9, "r²SCAN": 4.32}, "longest_move_of_an_atom_Å": {"HSE06": 0.33, "DD-r²SCAN": 0.37, "HISS": 0.38, "r²SCAN": 0.31}, "part_of_each_relaxation_energy_from_ions_beyond_the_cell_eV": 0.3, "states": [{"charge": -1, "net_spin_μB": 1, "structure_in_HSE06": "One O lies between the sites, with 1 O at 1.29 Å and 1 Ga at 1.96 Å. One O lies between the sites, with 1 O at 1.29 Å and 1 Ga at 1.96 Å. Those two atoms are 1.29 Å apart.", "relaxation_is_a_rough_one_from_an_extended_curve_in": "r²SCAN", "relaxation_energy_eV": {"HSE06": 1.56, "DD-r²SCAN": 1.73, "HISS": 1.82, "r²SCAN": 1.28}, "phonon_energy_meV": {"HSE06": 23, "DD-r²SCAN": 25, "HISS": 26, "r²SCAN": 22}, "Huang_Rhys_factor": {"HSE06": 58.0, "DD-r²SCAN": 62.0, "HISS": 63.0, "r²SCAN": 49.0}}, {"charge": -2, "net_spin_μB": 0, "structure_in_HSE06": "One O lies between the sites, with 1 O at 1.39 Å and 2 Ga at 1.88 to 2.09 Å. One O lies between the sites, with 1 O at 1.39 Å and 2 Ga at 1.88 to 2.09 Å. Those two atoms are 1.39 Å apart. Of the host's other atoms, these have drawn together: O–Ga from 3.30 to 2.16 Å and O–Ga from 3.30 to 2.16 Å.", "relaxation_energy_eV": {"HSE06": 2.0, "DD-r²SCAN": 2.16, "HISS": 2.21, "r²SCAN": 1.8}, "phonon_energy_meV": {"HSE06": 37, "DD-r²SCAN": 39, "HISS": 40, "r²SCAN": 35}, "Huang_Rhys_factor": {"HSE06": 49.0, "DD-r²SCAN": 51.0, "HISS": 52.0, "r²SCAN": 47.0}}], "electron_capture": {"reaction": "O_i–O_i(-1) + e⁻ → O_i–O_i(-2)", "centre": "repulsive", "energy_released_eV": {"HSE06": 1.66, "DD-r²SCAN": 2.28, "HISS": 2.22, "r²SCAN": 1.34}, "barrier_on_the_curves_eV": {"HSE06": 0.02, "DD-r²SCAN": 0.0, "HISS": 0.0, "r²SCAN": 0.04}, "Marcus's_barrier_eV": {"HSE06": 0.0, "DD-r²SCAN": 0.01, "HISS": 0.01, "r²SCAN": 0.01}, "emitted_light_eV": {"DD-r²SCAN": 0.12}, "absorbed_light_that_frees_the_carrier_eV": {"HSE06": 3.22, "DD-r²SCAN": 4.01, "HISS": 4.04}, "doubts_on_the_cross_section": "With the coupling at O_i–O_i(-1) instead, HSE06 gives 2e-18 cm².", "direct_multiphonon_cross_section_at_300_K_cm²": {"HSE06": 9.3e-17, "DD-r²SCAN": 2.7e-16, "HISS": 3.4e-16, "r²SCAN": 4.2e-17}, "its_range_among_the_hybrids_in_decades": 0.6, "in_HSE06": {"coupling_eV_per_u½Å": 0.019, "coupling_taken_at": "O_i–O_i(-2)", "Sommerfeld_factor_at_300_K": 0.029, "coefficient_at_300_K_cm³_per_s": 2.1e-09, "cross_section_cm²": {"150 K": 3.1e-17, "450 K": 1.4e-16}, "its_activation_energy_near_300_K_eV": 0.03}}, "hole_capture": {"reaction": "O_i–O_i(-2) + h⁺ → O_i–O_i(-1)", "centre": "attractive", "energy_released_eV": {"HSE06": 2.55, "DD-r²SCAN": 3.26, "HISS": 3.17, "r²SCAN": 1.68}, "barrier_rests_on_an_extended_curve_in": "HSE06, DD-r²SCAN, HISS and r²SCAN", "barrier_on_the_curves_eV": {"r²SCAN": 0.05}, "Marcus's_barrier_eV": {"HSE06": 0.08, "DD-r²SCAN": 0.22, "HISS": 0.16, "r²SCAN": 0.0}, "emitted_light_eV": {"HSE06": 0.98, "DD-r²SCAN": 1.53, "HISS": 1.35}, "its_width_at_0_K_eV": {"HSE06": 0.52, "DD-r²SCAN": 0.55, "HISS": 0.57}, "absorbed_light_that_frees_the_carrier_eV": {"DD-r²SCAN": 5.42, "HISS": 5.38}, "doubts_on_the_cross_section": "An attractive centre often captures much faster through its hydrogen-like states.", "direct_multiphonon_cross_section_at_300_K_cm²": {"HSE06": 9.9e-18, "DD-r²SCAN": 5.5e-21, "HISS": 2.2e-19, "r²SCAN": 1.3e-15}, "its_range_among_the_hybrids_in_decades": 3.3, "in_HSE06": {"coupling_eV_per_u½Å": 0.0009, "coupling_taken_at": "O_i–O_i(-1)", "Sommerfeld_factor_at_300_K": 56.0, "coefficient_at_300_K_cm³_per_s": 6e-11, "cross_section_cm²": {"150 K": 7.3e-18, "450 K": 1.8e-17}, "its_activation_energy_near_300_K_eV": 0.03}}, "agreement_between_methods": {"the_level_lies": {"in the gap's upper half": "HSE06, DD-r²SCAN, HISS and r²SCAN"}, "the_lower_barrier_on_the_curves_is": {"the electron's": "HSE06, DD-r²SCAN and HISS", "neither, within 0.05 eV or both too high": "r²SCAN"}, "the_electron's_capture_is": {"not inverted": "HSE06 and r²SCAN", "inverted": "DD-r²SCAN and HISS"}, "the_hole's_capture_is": {"inverted": "HSE06, DD-r²SCAN, HISS and r²SCAN"}, "range_of_λ_among_the_hybrids_as_percent_of_its_mean": 12}, "atoms_in_HSE06": {"orbital_that_takes_the_carrier": "By Löwdin's projections at x = 0.5 and one k-point, which can make like atoms differ, it has 39% on O2 (mostly p), 39% on O1 (mostly p), 5% on O5 (mostly p) and 5% on O6 (mostly p), and 0% on the half of the atoms that is furthest from the defect.", "bonds_and_near_distances_that_change_most_Å_from_-1_to_-2": ["Ga5–O1 2.600 → 2.091", "Ga6–O2 2.600 → 2.091", "Ga6–O8 2.051 → 2.215", "Ga5–O7 2.051 → 2.214", "O4–Ga8 2.308 → 2.163", "O3–Ga7 2.307 → 2.163"], "columns": "atom | place at x = 0, in Å from the defect's middle | move to x = 1, in Å | moments at x = 0 and 1, in μB | Bader charges likewise", "nearest_atoms": ["O1 | -0.26 -0.31 -0.50 | 0.13 0.25 -0.18 | 0.43 0.00 | -0.42 -0.72", "O2 | 0.26 0.31 0.50 | -0.13 -0.25 0.18 | 0.43 0.00 | -0.42 -0.72", "Ga1 | 1.76 -0.75 1.18 | -0.04 -0.03 0.05 | 0.01 0.00 | 2.01 2.01", "Ga2 | -1.76 0.75 -1.18 | 0.04 0.03 -0.05 | 0.01 0.00 | 2.01 2.01", "O3 | 2.01 -0.83 -0.71 | 0.06 -0.08 0.06 | 0.00 0.00 | -1.33 -1.34", "O4 | -2.01 0.83 0.71 | -0.06 0.08 -0.06 | 0.00 0.00 | -1.33 -1.34", "O5 | 0.33 -0.83 2.55 | 0.10 -0.01 0.18 | 0.03 0.00 | -1.33 -1.34", "O6 | -0.34 0.83 -2.55 | -0.10 0.01 -0.18 | 0.03 0.00 | -1.33 -1.34", "Ga3 | 1.65 2.27 1.14 | -0.04 -0.05 0.00 | 0.00 0.00 | 1.99 1.98", "Ga4 | -1.65 -2.27 -1.14 | 0.04 0.05 0.00 | 0.00 0.00 | 1.99 1.98", "Ga5 | 1.68 0.78 -1.86 | -0.17 -0.08 0.12 | 0.00 0.00 | 2.04 2.05", "Ga6 | -1.68 -0.78 1.86 | 0.17 0.08 -0.12 | 0.00 0.00 | 2.04 2.05", "O7 | 1.75 2.31 -3.23 | -0.04 0.02 0.00 | 0.00 0.00 | -1.35 -1.35", "O8 | -1.75 -2.31 3.23 | 0.04 -0.02 0.00 | 0.00 0.00 | -1.35 -1.35", "Ga7 | 4.28 -0.79 -1.16 | -0.10 0.00 0.02 | 0.00 0.00 | 2.00 2.00", "Ga8 | -4.28 0.79 1.16 | 0.10 0.00 -0.02 | 0.00 0.00 | 2.00 2.00"]}, "curves_in_HSE06": {"columns": "x | Q in u½Å | the cell's energy in eV above its own minimum, of O_i–O_i(-1) | of O_i–O_i(-2). Brackets mark a point that the curve leaves out, as one charge's electrons are changing their state there or before it, and a dash one that wasn't obtained.", "points": ["-1.09 | -4.96 | 2.587 | 4.862", "-0.83 | -3.78 | 1.414 | 3.713", "-0.59 | -2.67 | 0.638 | 2.922", "-0.35 | -1.60 | 0.202 | 2.375", "0.00 | 0.00 | 0.000 | 1.705", "0.25 | 1.14 | 0.074 | 1.189", "0.50 | 2.27 | 0.282 | 0.643", "0.75 | 3.41 | 0.654 | 0.190", "1.00 | 4.55 | 1.268 | 0.000", "1.22 | 5.57 | (2.015) | 0.191", "1.39 | 6.32 | – | 0.623", "1.57 | 7.14 | – | 1.426", "1.75 | 7.95 | – | 2.636"]}, "host_crystal": {"primitive_cell_Å": ["0.0000 3.0398 0.0000", "-1.3888 0.0000 5.6410", "6.1283 -1.5199 0.0022"], "supercell_matrix": [[-2, -2, -1], [-4, 1, 0], [1, -1, -2]], "nearest_image_Å": 12.6, "means_over_directions_in_r²SCAN": {"optical_permittivity": 3.78, "static_permittivity": 11.0, "mean_longitudinal_optical_phonon_meV": 80}, "masses_of_one_band_and_valley_in_HSE06": {"electron": {"density_of_states": 0.27, "harmonic_mean": 0.27}, "hole": {"density_of_states": 3.7, "harmonic_mean": 3.6}}}, "notes_on_the_results": {"notes_with_values_in_HSE06_unless_they_name_another_method": ["O_i–O_i(-1) is never the lowest charge (a negative U), by at least 0.35 eV: 0 and -2 are equal at 2.90 eV from the valence band's edge."]}, "run_times": ["HSE06 relaxation and search for lower electronic states in our DFT code, 3 runs (172 atoms): 24 to 43 s each on one H100.", "HSE06 in our DFT code: both charges' relaxations, the points of both curves, and the searches for lower electronic states (172 atoms): 185 s on one H100.", "HSE06 relaxation of the perfect supercell, and band edges in the primitive cell, in our DFT code (170 atoms): 19 s on one H200.", "HSE06 electron–phonon couplings with the band edges in our DFT code (172 atoms): 168 s on one H100.", "DD-r²SCAN in our DFT code: both charges' relaxations, the points of both curves, and the searches for lower electronic states (172 atoms): 266 s on one H100.", "DD-r²SCAN relaxation of the perfect supercell, and band edges in the primitive cell, in our DFT code (170 atoms): 17 s on one H200.", "HISS in our DFT code: both charges' relaxations, the points of both curves, and the searches for lower electronic states (172 atoms): 261 s on one H100.", "HISS relaxation of the perfect supercell, and band edges in the primitive cell, in our DFT code (170 atoms): 51 s on one H200.", "r²SCAN in our DFT code: both charges' relaxations, the points of both curves, and the searches for lower electronic states (172 atoms): 1,321 s on 32 vCPUs (AMD EPYC 9755).", "r²SCAN relaxation of the perfect supercell, and band edges in the primitive cell, in our DFT code (170 atoms): 20 s on 32 vCPUs (AMD EPYC)."]}